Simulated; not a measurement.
{"formula": "Cu2AuF6", "space_group": "C2/c", "property": "magnetic ground state among collinear orders", "method": {"name": "r²SCAN+U (U = 3 eV on Cu)", "program": "dft", "known_error": "It can choose the wrong order, or give one to a crystal that really has none, and on three antiferromagnets of divalent Cu in our tests, r²SCAN with a U made the strongest coupling 1.3 to 1.9 times the measured one. Its competing phases and elements may have used any of our builds. Put on one zero, their energies agreed within 0.13 meV per atom in nine of ten, but about one magnetic run in fifty ended in another state."}, "notes": ["The moments are spins alone, and a site's is that within a sphere whose radius is about 0.4 of its atom's shortest bond.", "A label such as F2 counts that element's sites, in the structure's order.", "The values with spin–orbit coupling rest on a further run, with no atom moved and the spins started along c. All the others leave it out.", "Where Cu is beyond divalent, the gap and the moments can be false: r²SCAN with a U gave both to LaCuO₃, whose films are paramagnetic metals (Wang et al., arXiv:2504.07369, 2025)."], "caution": "Some of these results are doubtful; see the notes after them.", "structure": {"cell": {"a": 8.929, "b": 10.247, "c": 5.832, "beta": 105.73}, "sites": [["Cu", "8f", 0.1347, 0.0861, 0.1183], ["Au", "4e", 0, 0.3995, 0.25], ["F", "8f", 0.0897, 0.0904, 0.5069], ["F", "8f", 0.1566, 0.2655, 0.1725], ["F", "8f", 0.1571, 0.451, 0.7256]], "relaxed_in": "r²SCAN+U (U = 3 eV on Cu)", "starting_structure": "a calculated one from the Alexandria database"}, "values": {"magnetic_order": "antiferromagnetic", "kind_of_order_is_decided_in_this_method": true, "net_moment_μB_per_formula_unit": 0.0, "site_moments_μB": {"Cu": [0.75, -0.75], "Au": [0.55, -0.55], "F2": [0.03, -0.03]}, "with_spin_orbit": {"sizes_of_spin_moments_μB": {"Cu": 0.74, "Au": 0.53}}, "without_it_on_the_same_k_points": {"sizes_of_spin_moments_μB": {"Cu": 0.75, "Au": 0.55}}, "list_of_orders": [{"order": "the ground state's order (spins opposed in all of the Cu–Cu pairs at 2.99 Å, none at 3.20 Å, all of the Au–Cu pairs at 3.59 Å, all of the Au–Au pairs at 3.62 Å and all of the Au–Cu pairs at 3.67 Å)", "energy_meV_per_magnetic_atom": -3.3}, {"order": "Au opposed to Cu (spins opposed in none of the Cu–Cu pairs at 2.99 Å, none at 3.20 Å, all of the Au–Cu pairs at 3.59 Å, none of the Au–Au pairs at 3.62 Å and all of the Au–Cu pairs at 3.67 Å)", "energy_meV_per_magnetic_atom": 0}, {"order": "spins opposed in half of the Cu–Cu pairs at 2.99 Å, half at 3.20 Å, 3/4 of the Au–Cu pairs at 3.59 Å, all of the Au–Au pairs at 3.62 Å and 3/4 of the Au–Cu pairs at 3.67 Å", "energy_meV_per_magnetic_atom": 9.6}]}, "ground_state": {"method": "r²SCAN+U", "program": "dft", "energy_above_hull_meV_per_atom": 125}, "notes_on_the_results": {"notes": ["By their coarse meshes of k-points, the list's energies can be several meV off.", "Spins are opposed in all of the Cu–Cu pairs at 3.00 Å and in none at 3.19 Å. The spins form alternating (010) layers, 1.9 to 3.2 Å apart.", "This is the lowest state found from 26 collinear starts. The list's distances and energies, per Cu or Au atom, are from rougher runs with fewer k-points, on the structure relaxed from parallel spins. With the two compared states relaxed and with the full k-points, this state lies 3.6 meV per Cu or Au atom below the state that parallel spins led to. Some spins of a parallel start turned over by themselves, so there is no relaxed parallel state to compare with. The list leaves out further states, from +10.1 up.", "The electrons with a U may settle in several states, and this is the lowest that a search found in this cell.", "The crystal has moments on Au, which has no U, and in our tests on such compounds the gap in r²SCAN+U was typically a third of HSE06's."]}}